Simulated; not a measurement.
{"formula": "Ge2SbO6", "space_group": "C2/c", "property": "orbital make-up of the electronic states", "method": {"name": "r²SCAN, with Löwdin's projections of the states", "program": "our DFT code", "known_error": "In our tests on 61 crystals, our DFT code and VASP agreed within 0.05 eV on a centre and 1 point on a share nine times in ten, but another choice of orbitals often changes a share by 10 to 60% of itself, and typically moves a centre by 0.1 eV, or by 0.3 for an early metal's d and 0.7 for a metal's p."}, "notes": ["Our DFT code projects the states on free atoms' orbitals, made orthogonal by Löwdin's method, and our own script averages over energy, so counts and shares are approximate.", "A shell's centre is the mean energy of the middle 80% of its filled states, over all its element's atoms, and its marks are the means around their 10% and 90% points. Its count includes its share of the bonds, so a formally empty shell has one too.", "What a shell has below the lowest energy that is counted, as in the 2s bands of N, O and F, is left out, so its count can be short.", "Energies are from the Fermi level, and states are counted down to −12 eV, or −17 for Ge 4s and Sb 5s. A shell may have gaps between its marks, so its centre is a mean and needn't be a level. Weight in a distant band can pull a mark far out, and the centre too.", "Densities of states are of both spins, and are converged to about 5%, except beside narrow peaks and in dips. Those at the Fermi level are averaged over about 0.1 eV, so beside a steep edge they take in its tail.", "The rest of the states lies in shells that aren't named, such as most elements' outer s, or in no orbital, as between the atoms.", "These states are calculated without spin–orbit coupling, which would split Sb 5p."], "caution": "The crystal's structure or ground state is in some doubt; see the notes after the results.", "values": {"filled_shells": {"Ge 4s": {"electrons_per_atom": 0.5, "centre_eV": -10.15, "lower_mark_eV": -11.7, "upper_mark_eV": -6.1}, "Ge 4p": {"electrons_per_atom": 1.0, "centre_eV": -6.84, "lower_mark_eV": -8.9, "upper_mark_eV": -4.4}, "Sb 5s": {"electrons_per_atom": 1.3, "centre_eV": -8.21, "lower_mark_eV": -11.8, "upper_mark_eV": -0.4}, "Sb 5p": {"electrons_per_atom": 1.2, "centre_eV": -7.13, "lower_mark_eV": -8.9, "upper_mark_eV": -4.9}, "O 2p": {"electrons_per_atom": 5.0, "centre_eV": -5.19, "lower_mark_eV": -9.0, "upper_mark_eV": -3.5}}, "states_at_the_fermi_level_per_eV_per_atom": 0.087, "mean_states_per_eV_per_atom_in_ranges_from_the_fermi_level": {"−1.5 to 0 eV": 0.073, "−0.3 to 0 eV": 0.1, "0 to 0.3 eV": 0.11, "0 to 1.5 eV": 0.074}, "shares_at_the_fermi_level_percent": {"O 2p": 45, "Sb 5s": 37, "Ge 4p": 4, "Ge 4s": 3, "Sb 5p": 2, "the rest": 9}, "states_at_the_fermi_level_per_eV_per_atom_of_its_element": {"Ge 4s": 0.01, "Ge 4p": 0.017, "Sb 5s": 0.29, "Sb 5p": 0.012, "O 2p": 0.06}}, "structure": {"cell": {"a": 10.108, "b": 9.346, "c": 5.695, "beta": 110.37}, "sites": [["Ge", "8f", 0.1947, 0.082, 0.2391], ["Sb", "4e", 0, 0.3871, 0.25], ["O", "8f", 0.1163, 0.4355, 0.6342], ["O", "8f", 0.1296, 0.0203, 0.4677], ["O", "8f", 0.1444, 0.2602, 0.1864]], "relaxed_in": "r²SCAN", "starting_structure": "a calculated one from the Materials Project"}, "ground_state": {"method": "r²SCAN", "program": "our DFT code", "energy_above_hull_meV_per_atom": 177, "magnetic_order": "none"}, "notes_on_the_results": {"notes": ["Within 1.5 eV of the Fermi level the density of states, per eV and atom and averaged over about 0.1 eV, is highest (0.23) at +0.60 eV. It stays above half of that from +0.18 to +0.68 eV. Within 1.5 eV of the Fermi level it is lowest (0.000) at the upper end of that range.", "The remaining notes are on the crystal's structure and ground state.", "By the formula's charges, its Sb has a partly filled s shell, so in the real crystal those ions may split into two valences and open a gap. In our tests BaBiO₃, SrBiO₃ and BiO₂ were metals with one Bi site, but had gaps in lower forms with two."]}, "run_times": {"this_property": ["Our DFT code, r²SCAN single point with density of states (18 atoms, 252 k-points, 1,200-point k-mesh for the density of states): 54 s on 16 vCPUs (AMD EPYC)."]}}